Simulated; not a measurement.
{"formula": "SrNiIrB2", "space_group": "I-4m2", "property": "optical response and colour of a metal", "method": {"name": "r²SCAN", "program": "dft", "known_error": "In our tests on 21 metals, its reflectance near 633 nm missed the measured one by 4 percentage points in the median, but by 19 to 28 in copper, TiN and AuAl₂, and in an earlier test by 38 in VN."}, "notes": ["The spectrum is that of independent particles, without local fields or spin–orbit coupling. The free electrons' damping isn't calculated, but taken as 0.1 eV. The transitions between bands are smeared by 0.1 eV, and their lifetimes, which would smooth peaks and dips, are left out.", "A reflectance is a flat surface's at normal incidence, and the colour is that of its mirror reflection in daylight. They and ε are means over polarisations. The film is free-standing and has that mean ε, and the sunlight is AM1.5G. The sphere is far smaller than the wavelength, and a value for a range is a mean over photon energy. The dip is the lowest clear local minimum from 390 to 750 nm, and its place is only rough.", "The lowest plasmon is taken as the first energy at which ε₁ rises through zero with an ε₂ under 2, or under 5 if that zero is sharp. The strongest peak of energy loss can lie far higher. Over 8 eV ε₁ often grazes zero, so the plasmon can be many eV wide, and another zero could have counted. Its energy hasn't been tested against measurement."], "structure": {"cell": {"a": 3.688, "c": 10.97}, "sites": [["Sr", "2a", 0, 0, 0], ["Ni", "2c", 0, 0.5, 0.25], ["Ir", "2d", 0, 0.5, 0.75], ["B", "4e", 0, 0, 0.3356]], "relaxed_in": "r²SCAN", "starting_structure": "a calculated one from the Alexandria database"}, "values": {"unscreened_plasma_energy_of_free_electrons_eV": 3.77, "least_unscreened_plasma_energy_over_polarisations_eV": 3.47, "polarisation_of_plasmon_and_onset": "along c", "lowest_plasmon_eV": 13.08, "interband_onset_eV": null, "reflectance_percent": {"450 nm": 36, "550 nm": 44, "633 nm": 46, "650 nm": 48}, "permittivity_at_633_nm": {"ε1": 1.6, "ε2": 15}, "dip_in_reflectance": {"wavelength_nm": 440, "reflectance_percent": 34}, "interband_ε2": {"0.5 eV": 24, "0.75 eV": 27, "1 eV": 18, "1.25 eV": 14, "1.5 eV": 15, "2 eV": 15, "3 eV": 10, "5 eV": 5.4}, "colour_CIELAB": {"L*": 72, "a*": -2, "b*": 8, "C*": 8}, "sunlight_absorbed_by_an_opaque_piece_percent": 51, "daylight_through_a_10_nm_film_percent": 33, "width_of_hyperbolic_range_eV": 0.0, "absorption_of_a_small_sphere_in_water_um2_per_um3": {"400 to 700 nm": 20, "700 to 1350 nm": 8.6}, "mean_interband_ε2_from_800_to_2500_nm": 20}, "ground_state": {"method": "r²SCAN", "program": "dft", "energy_above_hull_meV_per_atom": 83, "magnetic_order": "none"}, "notes_on_the_results": {"notes": ["The free electrons' plasma energy is 3.77 eV (3.5 across c and 4.3 along c). The plasmon is given for light polarised along c, where the crystal conducts best. That polarisation's ε₁ first rises through zero at 1.47 eV, but with an ε₂ of 7.3 that is too damped to count as a plasmon. The lowest zero that is sharp, or has little loss, is the plasmon at 13.08 eV.", "Up to 8 eV, the mean ε₂ of the transitions between bands has local peaks of 29 at 0.7 eV, 18 at 1.7 eV, 11 at 3.2 eV and 5.7 at 6.9 eV. For light polarised along c, the ε₂ of the transitions between bands is already over 1 at 0.3 eV, the lowest energy that is looked at, so no onset is given. A clear window, in which it stays under 1 just above the plasmon, is looked for only where the plasmon lies under 5 eV.", "At 633 nm, by axis, ε is 2.7 + 20i across c and −0.80 + 6.1i along c. Depending on the polarisation, it reflects 51% across c and 37% along c, a contrast of 14 points.", "Between 0.5 and 5 eV, a small sphere of it in water absorbs with its most prominent peak at 1.32 eV, where its cross-section for each volume is 11 μm² per μm³ and ε is −2.9 + 7.0i for the polarisation that absorbs most. By 5 eV that cross-section has risen further, to 58. The sphere's plasmon needs ε₁ near −3.5 and a small ε₂.", "From 3.26 eV to 5.21 eV, ε₁ is negative for one polarisation and positive for another, and that is the widest of several such stretches. But to count as hyperbolic it has to be larger in size than ε₂ in both, and no such range is 0.05 eV wide. Within that stretch it comes nearest at 4.16 eV, where ε is −3.1 + 7.3i across c and 2.8 + 5.2i along c."]}, "run_times": {"this_property": ["r²SCAN single point with independent-particle optics (5 atoms, 800 k-points, 400-point k-mesh for the optics, 66 bands, k·p interpolation between the k-points): 56 s on 4 vCPUs (Intel Xeon)."]}}